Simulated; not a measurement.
{"formula": "Pb2SmAl3O8", "space_group": "Pn-3m", "property": "point defect", "of": {"defect": "Pb on Sm's site"}, "method": {"name": "HSE06 supercell at one k-point, with the atoms held where r²SCAN left them after a search in PBEsol, and corrected for its size", "program": "VASP 6.6.1, with our DFT code for the band gap and the permittivities, and pydefect 0.10.1 for the correction", "known_error": "This sort of defect wasn't checked systematically, but donors' levels deeper than 0.1 eV were 0.3 eV from measured ones on average, and anion vacancies' 0.5 eV; it binds localised holes less deeply than our study in r²SCAN, by up to 2 eV in the widest gaps."}, "notes": ["Charges from +1 to −1 were calculated, in a supercell of 56 atoms whose images lie 9.5 Å apart. There, at one mean-value k-point, away from Γ, VASP relaxed eleven defect structures with PBEsol, and then, with r²SCAN, the best at each charge that the defect held. A relaxation stops, often at its first step in the second functional, once it is predicted to gain under 4 meV more in the first or 8 meV in the second, and that gain is counted. One that runs out of steps may have up to 50 meV left. The size correction (after Kumagai and Oba) uses a static permittivity of 14.6.", "Only the nearest neighbours are listed, so longer bonds may be left out.", "In such a compound of Pb, HSE06's gap may be too wide as well as too narrow, and the levels' depths err with it.", "The remaining notes are on the crystal's structure and ground state.", "Sm is calculated as trivalent, with its 4f electrons held in the core, so their moment and levels are left out. Its PAW file is pslibrary's, regenerated with an added f projector that was set by agreement with VASP.", "Sm's empty 4f level may really lie below the conduction band, and narrow the gap.", "The gap in r²SCAN is usually too narrow, unless a real 4f level lies inside it.", "With spin–orbit coupling a gap in r²SCAN is usually too narrow, so it needn't be nearer the real one than the gap without.", "The ground state's values with spin–orbit coupling are our DFT code's without it, plus the changes that VASP finds in r²SCAN, since our DFT code can't add it with our PAW files that hold 4f electrons in the core."], "caution": "Some of these results are doubtful; see the notes after them.", "structure": {"origin_choice": 2, "cell": {"a": 9.506}, "sites": [["Pb", "8e", 0.3832, 0.3832, 0.3832], ["Sm", "4b", 0, 0, 0], ["Al", "12f", 0.5, 0.25, 0.75], ["O", "8e", 0.1404, 0.1404, 0.1404], ["O", "24k", 0.0928, 0.0928, 0.7642]], "relaxed_in": "r²SCAN", "starting_structure": "a measured one from the Crystallography Open Database"}, "values": {"host_band_gap_eV": 4.07, "stable_charges": [1, -1], "further_charges_may_be_stable": true, "transition_levels": [{"charges": "+1/-1", "above_valence_band_eV": 1.4, "below_conduction_band_eV": 2.68}]}, "ground_state": {"method": "r²SCAN", "program": "our DFT code", "energy_above_hull_meV_per_atom": 18, "magnetic_order_without_4f_moments": "none"}, "notes_on_the_results": {"notes": ["The perfect crystal gains by a distortion that a defect or a carrier set off in another calculation, so it is probably unstable at 0 K, and these numbers are for the undistorted form.", "VASP then ran HSE06 on four of the defect's structures and on the perfect cell, with the atoms held. Those are the states that were stable in r²SCAN or might become so, and the hybrid hasn't tested any other charge. The valence-band top is the perfect cell's highest level, moved by r²SCAN's step from its k-point to the true top, and the gap of 4.1 eV is HSE06's by our DFT code. These values leave out spin–orbit coupling, which narrows the ground state's gap by 0.46 eV. The 4f electrons of Sm are held in the core, so any band edge, level or trapping that they would bring is left out.", "As the Fermi level rises through the gap, the defect's charge goes from +1 to −1. (+1/−1) lies 1.40 eV above the valence-band top and 2.68 eV below the conduction-band bottom. It takes more than one electron at once, but there the charge 0 lies 0.05 eV higher, so near that a negative U isn't shown.", "Counting from the valence-band top, the study from r²SCAN's energies, in the same gap, has (+1/0) unsettled at 1.19 eV; (0/−1) at 1.73 eV. That study's energy at a charge of 0 isn't plain r²SCAN's, whose self-interaction tends to spread a carrier. The trapped hole's energy is taken from its orbital, as calculated in the same structure without that carrier.", "At a charge of +1, it has 8 O at 2.07 to 2.59 Å, where Sm had 8 O at 2.31 to 2.57 Å. At a charge of −1, it has 8 O at 2.45 to 2.78 Å, where Sm had 8 O at 2.31 to 2.57 Å.", "With self-interaction taken out, the study in r²SCAN traps a hole 1.73 eV from the valence-band top, at a charge of 0. Methods can differ by half an eV or more on such a carrier, even on one structure.", "The remaining notes are on the crystal's structure and ground state.", "The ground state's band edges weren't searched for again with spin–orbit coupling, so its gap with that may be too wide."]}, "run_times": {"this_property": ["Our DFT code, r²SCAN single point (56 atoms, 3×3×3 k-mesh): 30 s on 4 vCPUs (Intel Xeon).", "Our DFT code, HSE06 single point with band energies (56 atoms, 2×2×2 k-mesh, bands at 1 k-point): 3.1 min on 32 vCPUs (Intel Xeon).", "Our DFT code, r²SCAN single point with band energies (56 atoms, 3×3×3 k-mesh, bands at 4 k-points): 13 s on 16 vCPUs (Intel Xeon).", "Our DFT code, r²SCAN DFPT Γ-point phonons, permittivity and Born charges with their ground state (56 atoms, 3×3×3 k-mesh): 25 min on 16 vCPUs (AMD EPYC).", "pydefect, finite-size charge corrections, 19 runs: 2 to 3 s each on 4 vCPUs (AMD EPYC), summing to 42 s.", "Its runs, timed or not, include those on the perfect crystal, and the semilocal search for the defect's structures."]}}